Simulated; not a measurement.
{"formula": "Na4Np3PuSe8", "space_group": "R-3m", "property": "a calculation that gave no result", "of": {"calculation": "relaxation and ground state"}, "method": {"name": "r²SCAN+rVV10", "program": "dft"}, "structure": {"left_out_as_possibly_compressed": true, "relaxed_in": null, "starting_structure": "a calculated one from the Alexandria database"}, "notes_on_the_results": {"notes": ["The electrons settled in another state when the bands were calculated."]}, "run_times": {"relaxation_and_ground_state": ["The learned potential PET-OMat, first guess at the structure, which DFT may not use (16 atoms): 11 s on 4 vCPUs (AMD EPYC).", "r²SCAN+rVV10 single point (16 atoms, 3×3×3 k-mesh, spin-polarised): 2.9 min on 4 vCPUs (Intel Xeon).", "r²SCAN+rVV10 single point, 22 runs (spin-polarised): from 18 s (16 atoms, 128 k-points, light settings) to 84 min (32 atoms, 60 k-points) on 16 vCPUs, summing to 3.7 h.", "r²SCAN+rVV10 single point, 2 runs (32 atoms, 64 k-points, spin-polarised): 36 min (light settings) and 54 min on 32 vCPUs (Intel Xeon).", "r²SCAN+rVV10 relaxation, with its SCF unconverged, 7 runs (spin-polarised): from 96 s (16 atoms, 48 k-points) to 33 min (32 atoms, 64 k-points) on 16 vCPUs, summing to 54 min.", "r²SCAN+rVV10 relaxation, 7 runs (16 atoms, spin-polarised): from 3.9 min (8×8×8 k-mesh, 4 steps) to 36 min (48 k-points, 6 steps) on 16 vCPUs, summing to 2.1 h.", "r²SCAN+rVV10 relaxation, 5 runs (spin-polarised): from 22 min (16 atoms, 105 k-points, 4 steps) to 2.3 h (32 atoms, 64 k-points, 4 steps) on 32 vCPUs (Intel Xeon), summing to 5.1 h.", "r²SCAN+rVV10 single point, with its SCF unconverged, 2 runs (32 atoms, 64 k-points, spin-polarised): 7.2 min (light settings) and 8.1 min on 16 vCPUs (AMD EPYC).", "r²SCAN+rVV10 single point with band energies, 4 runs (16 atoms, 105 k-points, bands at 118 k-points, spin-polarised): 6.0 to 20 min each on 16 vCPUs, summing to 40 min.", "r²SCAN+rVV10 single point with band energies (16 atoms, 105 k-points, bands at 118 k-points, spin-polarised): 9.4 min on 32 vCPUs (Intel Xeon).", "Together these used 338 vCPU-hours."]}}